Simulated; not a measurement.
{"formula": "C14H9ClF2O2S", "space_group": "P-1", "property": "refractive index and optical absorption", "method": {"name": "r²SCAN+rVV10 by independent particles, moved to HSE06's gap, without excitons, local fields, phonons or spin–orbit coupling", "program": "dft", "known_error": "In our tests on three crystals of molecules or rare-gas atoms the refractive index was 6 to 9% too high, partly because their relaxed cells are denser than the measured ones."}, "notes": ["Local fields, which are strong in a molecule or a molecular ion, would lower the index most along its bonds, and can halve the birefringence, though they hardly changed a carbonate's.", "The onsets rest on HSE06's gap, which is too narrow in such crystals, and leave out excitons, which lower a real edge and so take back much of that error, or reverse it. In our two tests, that gap lay 0.3 and 0.4 eV above the measured edge of absorption.", "The remaining notes are on the crystal's structure and ground state.", "In a crystal of molecules, the gap in r²SCAN+rVV10 was typically 35 to 45% narrower than by G₀W₀ in our tests."], "values": {"refractive_index_at_long_wavelengths": 1.76, "electronic_permittivity": 3.11, "refractive_index_at_589_nm": 1.81, "refractive_index_at_589_nm_by_polarisation": {"nearly perpendicular to the bc plane": 1.61, "at 34° from c": 1.87, "at 26° from b": 1.92}, "birefringence_at_long_wavelengths": 0.272, "birefringence_at_589_nm": 0.309, "abbe_number": 23, "onset_of_direct_absorption_at_1_per_μm_eV": 4.55, "onset_above_band_gap_eV": 0.21, "onset_of_direct_absorption_at_10_per_μm_eV": 4.7, "direct_absorption_at_589_nm_per_μm": 0, "efficiency_of_an_ideal_solar_cell_0.5_μm_thick_by_direct_absorption_percent": 0.0}, "structure": {"cell": {"a": 6.825, "b": 7.905, "c": 12.791, "alpha": 98.23, "beta": 93.95, "gamma": 109.53}, "sites": [["C", "2i", 0.0585, 0.0029, 0.3087], ["C", "2i", 0.1209, 0.2572, 0.4621], ["C", "2i", 0.1429, 0.1982, 0.3568], ["C", "2i", 0.1654, 0.8897, 0.299], ["C", "2i", 0.2057, 0.4406, 0.5045], ["C", "2i", 0.2275, 0.0205, 0.9395], ["C", "2i", 0.2345, 0.9102, 0.0137], ["C", "2i", 0.2463, 0.9618, 0.8339], ["C", "2i", 0.2466, 0.33, 0.2988], ["C", "2i", 0.2584, 0.7435, 0.9804], ["C", "2i", 0.2753, 0.7969, 0.8017], ["C", "2i", 0.2814, 0.686, 0.8756], ["C", "2i", 0.3101, 0.571, 0.4468], ["C", "2i", 0.3307, 0.5138, 0.3416], ["H", "2i", 0.0399, 0.1609, 0.5105], ["H", "2i", 0.0878, 0.7478, 0.2626], ["H", "2i", 0.2097, 0.1512, 0.9634], ["H", "2i", 0.2227, 0.9536, 0.0965], ["H", "2i", 0.2921, 0.7555, 0.7195], ["H", "2i", 0.3029, 0.5569, 0.8523], ["H", "2i", 0.3315, 0.9364, 0.3277], ["H", "2i", 0.3763, 0.7137, 0.4836], ["H", "2i", 0.4149, 0.6093, 0.2936], ["O", "2i", 0.2673, 0.2773, 0.7859], ["O", "2i", 0.3222, 0.0465, 0.6472], ["S", "2i", 0.2161, 0.0896, 0.7362], ["Cl", "2i", 0.2633, 0.603, 0.0719], ["F", "2i", 0.187, 0.4933, 0.6073], ["F", "2i", 0.2657, 0.2759, 0.1961]], "relaxed_in": "r²SCAN+rVV10", "starting_structure": "a measured one from the Crystallography Open Database"}, "ground_state": {"method": "r²SCAN+rVV10", "program": "dft", "energy_above_hull_meV_per_atom": 309, "magnetic_order": "none"}, "notes_on_the_results": {"notes": ["Every transition is moved up by 0.87 eV, which makes the least direct gap 4.35 eV, as in HSE06. That is also its band gap, to within 0.02 eV.", "The transition across r²SCAN+rVV10's least direct gap, at Γ, is forbidden or nearly so: its Kane energy 2|p|²/m is under 0.01 eV. The first transition at that point whose mean Kane energy is 1 eV or more lies 0.38 eV higher.", "Some polarisation reaches 1 per μm at 4.37 eV, and at 5.01 eV all of them do, a spread of 0.64 eV. The first polarisation lies at 53° from c and the last at 32° from a, 80° apart. In between, the strongest absorption falls back to 1.0 per μm, at 4.50 eV.", "Up to 11 eV, the mean ε₂, smoothed by 0.1 eV, has peaks of 3.1 at 5.2 eV, 4.8 at 6.2 eV and 2.9 at 10.8 eV.", "The remaining notes are on the crystal's structure and ground state.", "Its volume ends 7% smaller than in the measured structure from which it began. The calculation leaves out thermal and zero-point expansion."]}, "run_times": {"this_property": ["HSE06 single point with band energies (58 atoms, 12 k-points, bands at 6 k-points): 61 s on 32 vCPUs (Intel Xeon).", "r²SCAN+rVV10 single point with independent-particle optics (58 atoms, 30 k-points, 253 bands, k·p interpolation between the k-points): 56 s on 16 vCPUs (Intel Xeon).", "r²SCAN+rVV10 single point with independent-particle optics (58 atoms, 30 k-points, 1 k-point for the optics, 84 empty bands): 35 s on 16 vCPUs (Intel Xeon).", "Together these used 57 vCPU-minutes."]}}